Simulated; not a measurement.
{"formula": "LiBaScBr6", "space_group": "P-31c", "property": "spin–orbit splittings at the band edges", "method": {"name": "r²SCAN with spin–orbit coupling", "program": "dft", "known_error": "In our tests on 11 semiconductors with no atom heavier than tellurium, r²SCAN's split-off energies were typically 5% under the measured ones (in Carrier and Wei, arXiv:cond-mat/0403409), while its gaps are usually too narrow, and its spin splittings have had only one test against measurement (Sakano et al., arXiv:1205.3005)."}, "notes": ["The bands, and so the gap, were made self-consistent with spin–orbit coupling, with no atom moved.", "The crystal has an inversion, which with time reversal keeps every level twofold, so no band's spins are split.", "The remaining notes are on the crystal's structure and ground state.", "The gap of a halide in r²SCAN+rVV10 is typically 25 to 35% too narrow, by our tests."], "values": {"r²SCAN_gap_without_the_coupling_eV": 3.74, "r²SCAN_gap_with_the_coupling_eV": 3.6, "valence_top_at": "Γ", "conduction_bottom_at": "Γ", "valence_spin_splitting_meV": 0, "valence_spin_splitting_coefficient_α_eV_Å": 0, "conduction_spin_splitting_meV": 0, "conduction_spin_splitting_coefficient_α_eV_Å": 0}, "structure": {"cell": {"a": 6.969, "c": 13.656}, "sites": [["Li", "2c", "1/3", "2/3", 0.25], ["Ba", "2b", 0, 0, 0], ["Sc", "2d", "2/3", "1/3", 0.25], ["Br", "12i", 0.0067, 0.3755, 0.6378]], "relaxed_in": "r²SCAN+rVV10", "starting_structure": "a calculated one from the Alexandria database"}, "ground_state": {"method": "r²SCAN+rVV10", "program": "dft", "energy_above_hull_meV_per_atom": 50, "magnetic_order": "none"}, "notes_on_the_results": {"notes": ["Without the coupling, neither edge is a threefold level that lies clear of the other bands, so no split-off energy is given."]}, "run_times": {"this_property": ["r²SCAN single point, 2 runs (18 atoms): 19 s (32 k-points) and 36 s (75 k-points) on 4 vCPUs (Intel Xeon).", "r²SCAN single point with band energies, 2 runs (18 atoms, 32 k-points): 9 s (bands at 29 k-points) and 11 s (bands at 34 k-points) on 16 vCPUs (Intel Xeon).", "r²SCAN single point with band energies (18 atoms, 32 k-points, bands at 12 k-points): 31 s on 4 vCPUs (Intel Xeon).", "r²SCAN+SOC single point with band energies (18 atoms, 32 k-points, with a search for the band edges over many further k-points): 19 s on 16 vCPUs (Intel Xeon).", "Together these used 16 vCPU-minutes."]}}